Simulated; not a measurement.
{"material": "LaScO₃/KTaO₃ on NdScO₃(001)", "family": "junctions of perovskite oxides", "design": {"substrate": "NdScO3", "face": "001", "first": "LaScO3", "second": "KTaO3"}, "junction": "LaScO₃/KTaO₃ on NdScO₃(001)", "structure": "perovskite", "substrate": "NdScO₃", "face": "(001)", "method": {"program": "dft", "version": "0.2.0 for most permittivities and relaxations of superlattices", "settings": "PAW at 520 eV. Each layer is relaxed in r²SCAN as a strained bulk crystal. Its band edges are those of a dielectric-dependent hybrid, which is PBE0 with its share of exact exchange set once to the inverse of the layer's electronic permittivity in r²SCAN. r²SCAN adds the shifts from a finer k-mesh and from spin–orbit coupling. The potentials at the atoms of an r²SCAN superlattice line up the two layers, whose middles are held while the interfaces relax, and the barriers are the mean of its two interfaces'."}, "check_against_measurements": {"summary": "The barrier for holes was compared with five measured junctions (Schafranek et al., 2011; Treske et al., 2015; Baniecki et al., 2017; Kim et al., 2019; Hoffmann et al., 2026), which are too few for a verdict. Two of the five are photoemission values that their authors think 0.3 and 0.4 eV too small, and two more junctions were left out since laboratories disagree. Its mean error was 0.58 eV in a value, more than the measured values' mean size of 0.34 eV, and 0.43 eV in a change between two junctions, which beats predicting no change (0.73 eV) only through one of the five. Two barriers calculated as 1.1 eV were measured as 0.16 and 0.30 eV, and one calculated as −0.54 eV as 0.15 eV. HSE06, which hadn't been chosen beforehand, did better on the same five, with 0.37 eV in a value and 0.16 eV in a change. The barrier for electrons did worse than predicting no change, with a mean error of 1.2 eV on six junctions, whose values were derived from valence offsets and gaps, or from tunnelling fits that their authors call underestimates (Kim et al., 2017 and 2019; Cho et al., 2021). Alloys and the gaps are unchecked.", "properties": {"barrier for holes": {"bar": "missed, with too few cases, an error in a change of 0.43 eV, against a bar of 0.35 and 0.73 for predicting no change, and an error in a value of 0.58 eV, against a bar of 0.17", "least_change_taken_as_resolved": "0.75 eV"}}, "failed": {"barrier for electrons": "an error in a change of 0.83 eV, against a bar of 0.13 and 0.27 for predicting no change"}}, "warnings": "An alloy is one small ordered cell, the interfaces are undoped, and the atoms don't vibrate. Whether a layer could be grown, or would relax its strain, separate or take another structure, is untested. Each bulk layer keeps a centre of inversion, so a ferroelectric is calculated unpolarised. The superlattice's free planes can polarise. In five junctions with a titanate, barring their moves in the plane changed the r²SCAN line-up by up to 0.05 eV. Relaxed in the DFT code's r²SCAN, eleven alloys' lattice constants lay from 0.1% below to 0.8% above the interpolated ones, so an alloy's strains can be out by that much. Two B cations in equal amounts are in rock-salt order, whose gap may be far from a random alloy's. The layers share an AO plane at one interface and a BO₂ plane at the other, and the barriers are the mean of the two. Those planes leave no charge even where the cations' valences differ, so any electron gas is left out.", "definitions": "The barrier for electrons is the second layer's conduction edge less the first's, and that for holes is the first's valence edge less the second's. Of the four methods, the last is the result, and the only one that the check against measurements speaks of. The substrate only sets the lattice in the plane. Strain is positive under tension, against a lattice that in an alloy is interpolated linearly between calculated ones.", "barriers_from_the_first_layer_into_the_second_eV": {"r²SCAN": {"electrons": -1.989, "holes": 0.102}, "HSE06": {"electrons": -2.37, "holes": 0.095}, "dielectric-dependent hybrid": {"electrons": -2.351, "holes": 0.025}, "that hybrid with spin–orbit coupling": {"electrons": -2.502, "holes": 0.035}}, "calculated_alignment": "between straddling and staggered, as one barrier is under 0.1 eV", "layers": [{"material": "LaScO₃", "is_an_ordered_model_of_an_alloy": false, "strains_along_the_cell_vectors_in_the_plane_percent": [-0.87, -0.87], "principal_strains_in_the_plane_percent": [-0.87, -0.87], "strain_along_the_growth_percent": 0.62, "mean_bonds_A": {"Sc–O": 2.096}, "mean_B_O_B_angles_degrees": {"in the plane": 149.0, "across the plane": 148.7}, "electronic_permittivity_r2scan": 4.64, "share_of_exact_exchange": 0.215, "orbitals_of_the_edges_r2scan": {"valence": {"O 2p": 0.96, "La 5p": 0.011, "La 5d": 0.019, "La 4f": 0.006}, "conduction": {"O 2p": 0.024, "Sc 3d": 0.631, "La 5d": 0.103, "La 4f": 0.242}}, "gap_eV": {"r²SCAN": 4.462, "HSE06": 5.799, "dielectric-dependent hybrid": 6.185, "that hybrid with spin–orbit coupling": 6.184}, "structure_before_relaxing_A": {"symbols": ["O", "O", "O", "O", "O", "O", "O", "O", "O", "O", "O", "O", "Sc", "Sc", "Sc", "Sc", "La", "La", "La", "La"], "cell": [[5.683, 0.0, 0.0], [0.0, 5.683, 0.0], [0.0, 0.0, 8.149721]], "positions": [[1.278675, 1.562825, -0.20376], [4.120175, 1.278675, 0.20376], [1.562825, 4.404325, -0.20376], [4.404325, 4.120175, 0.20376], [0.284126, 0.0, 2.03743], [2.557374, 2.8415, 2.03743], [1.278675, 1.562825, 4.278621], [4.120175, 1.278675, 3.8711], [1.562825, 4.404325, 4.278621], [4.404325, 4.120175, 3.8711], [-0.284126, 0.0, 6.112291], [3.125626, 2.8415, 6.112291], [0.0, 0.0, 0.0], [2.8415, 2.8415, 0.0], [0.0, 0.0, 4.074861], [2.8415, 2.8415, 4.074861], [2.8415, 0.0, 2.03743], [0.0, 2.8415, 2.03743], [2.8415, 0.0, 6.112291], [0.0, 2.8415, 6.112291]]}, "structure_after_relaxing_A": {"symbols": ["O", "O", "O", "O", "O", "O", "O", "O", "O", "O", "O", "O", "Sc", "Sc", "Sc", "Sc", "La", "La", "La", "La"], "cell": [[5.683, 0.0, 0.0], [0.0, 5.683, 0.0], [0.0, 0.0, 8.156985]], "positions": [[1.167808, 1.678705, 7.732001], [4.009308, 1.162795, 0.424984], [1.673692, 4.520205, 7.732001], [4.515192, 4.004295, 0.424984], [0.547895, 0.162276, 2.039246], [2.293605, 3.003776, 2.039246], [1.167808, 1.678705, 4.503476], [4.009308, 1.162795, 3.653509], [1.673692, 4.520205, 4.503476], [4.515192, 4.004295, 3.653509], [5.135105, -0.162276, 6.117739], [3.389395, 2.679224, 6.117739], [0.0, 0.0, -0.0], [2.8415, 2.8415, -0.0], [0.0, -0.0, 4.078493], [2.8415, 2.8415, 4.078493], [2.89912, -0.222141, 2.039246], [-0.05762, 2.619359, 2.039246], [2.78388, 0.222141, 6.117739], [0.05762, 3.063641, 6.117739]]}}, {"material": "KTaO₃", "is_an_ordered_model_of_an_alloy": false, "strains_along_the_cell_vectors_in_the_plane_percent": [0.71, 0.71], "principal_strains_in_the_plane_percent": [0.71, 0.71], "strain_along_the_growth_percent": -0.25, "mean_bonds_A": {"Ta–O": 2.003}, "mean_B_O_B_angles_degrees": {"in the plane": 180.0, "across the plane": 180.0}, "electronic_permittivity_r2scan": 4.93, "share_of_exact_exchange": 0.203, "orbitals_of_the_edges_r2scan": {"valence": {"O 2p": 1.0}, "conduction": {"Ta 5d": 1.0}}, "gap_eV": {"r²SCAN": 2.575, "HSE06": 3.524, "dielectric-dependent hybrid": 3.859, "that hybrid with spin–orbit coupling": 3.717}, "structure_before_relaxing_A": {"symbols": ["O", "O", "O", "O", "O", "O", "O", "O", "O", "O", "O", "O", "Ta", "Ta", "Ta", "Ta", "K", "K", "K", "K"], "cell": [[5.683, 0.0, 0.0], [0.0, 5.683, 0.0], [0.0, 0.0, 7.946252]], "positions": [[1.278675, 1.562825, -0.198666], [4.120175, 1.278675, 0.198666], [1.562825, 4.404325, -0.198666], [4.404325, 4.120175, 0.198666], [0.284136, 0.0, 1.986563], [2.557364, 2.8415, 1.986563], [1.278675, 1.562825, 4.171792], [4.120175, 1.278675, 3.77446], [1.562825, 4.404325, 4.171792], [4.404325, 4.120175, 3.77446], [-0.284136, 0.0, 5.959689], [3.125636, 2.8415, 5.959689], [0.0, 0.0, 0.0], [2.8415, 2.8415, 0.0], [0.0, 0.0, 3.973126], [2.8415, 2.8415, 3.973126], [2.8415, 0.0, 1.986563], [0.0, 2.8415, 1.986563], [2.8415, 0.0, 5.959689], [0.0, 2.8415, 5.959689]]}, "structure_after_relaxing_A": {"symbols": ["O", "O", "O", "O", "O", "O", "O", "O", "O", "O", "O", "O", "Ta", "Ta", "Ta", "Ta", "K", "K", "K", "K"], "cell": [[5.683, 0.0, 0.0], [0.0, 5.683, 0.0], [0.0, 0.0, 7.960002]], "positions": [[1.420887, 1.420616, 7.960367], [4.262387, 1.420884, -0.000365], [1.420613, 4.262116, 7.960367], [4.262113, 4.262384, -0.000365], [-6.5e-05, 0.000105, 1.990001], [2.841565, 2.841605, 1.990001], [1.420887, 1.420616, 3.979636], [4.262387, 1.420884, 3.980366], [1.420613, 4.262116, 3.979636], [4.262113, 4.262384, 3.980366], [5.683065, -0.000105, 5.970002], [2.841435, 2.841395, 5.970002], [0.0, 0.0, 0.0], [2.8415, 2.8415, 0.0], [-0.0, 0.0, 3.980001], [2.8415, 2.8415, 3.980001], [2.841745, -0.000433, 1.990001], [-0.000245, 2.841067, 1.990001], [2.841255, 0.000433, 5.970002], [0.000245, 2.841933, 5.970002]]}}], "superlattice": {"thicknesses_A": {"KTaO₃": 21.9, "LaScO₃": 26.5}, "atoms_held": [1, 3, 6, 8, 11, 14, 17, 20, 23, 26, 29, 31, 34, 36, 39, 42, 45, 48, 51, 53, 56, 59, 63, 66, 70, 73, 76, 79, 82, 85, 89, 92, 95, 98, 102, 105, 108, 111, 115, 118], "structure_before_relaxing_A": {"symbols": ["O", "O", "O", "O", "O", "O", "O", "O", "O", "O", "O", "O", "O", "O", "O", "O", "O", "O", "O", "O", "O", "O", "O", "O", "O", "O", "O", "O", "O", "O", "O", "O", "O", "Ta", "Ta", "Ta", "Ta", "Ta", "Ta", "Ta", "Ta", "Ta", "Ta", "Ta", "K", "K", "K", "K", "K", "K", "K", "K", "K", "K", "K", "O", "O", "O", "O", "O", "O", "O", "O", "O", "O", "O", "O", "O", "O", "O", "O", "O", "O", "O", "O", "O", "O", "O", "O", "O", "O", "O", "O", "O", "O", "O", "O", "O", "O", "O", "O", "O", "O", "O", "Sc", "Sc", "Sc", "Sc", "Sc", "Sc", "Sc", "Sc", "Sc", "Sc", "Sc", "Sc", "Sc", "La", "La", "La", "La", "La", "La", "La", "La", "La", "La", "La", "La", "La"], "cell": [[5.683, 0.0, 0.0], [0.0, 5.683, 0.0], [0.0, 0.0, 48.400207]], "positions": [[1.420887, 1.420616, 0.000365], [1.420887, 1.420616, 7.960367], [1.420887, 1.420616, 15.920369], [4.262387, 1.420884, 7.959637], [4.262387, 1.420884, 15.919639], [1.420613, 4.262116, 0.000365], [1.420613, 4.262116, 7.960367], [1.420613, 4.262116, 15.920369], [4.262113, 4.262384, 7.959637], [4.262113, 4.262384, 15.919639], [5.682935, 0.000105, 1.990001], [5.682935, 0.000105, 9.950003], [5.682935, 0.000105, 17.910005], [2.841565, 2.841605, 1.990001], [2.841565, 2.841605, 9.950003], [2.841565, 2.841605, 17.910005], [1.420887, 1.420616, 3.979636], [1.420887, 1.420616, 11.939638], [1.420887, 1.420616, 19.89964], [4.262387, 1.420884, 3.980366], [4.262387, 1.420884, 11.940368], [4.262387, 1.420884, 19.90037], [1.420613, 4.262116, 3.979636], [1.420613, 4.262116, 11.939638], [1.420613, 4.262116, 19.89964], [4.262113, 4.262384, 3.980366], [4.262113, 4.262384, 11.940368], [4.262113, 4.262384, 19.90037], [6.5e-05, 5.682895, 5.970002], [6.5e-05, 5.682895, 13.930004], [2.841435, 2.841395, 5.970002], [2.841435, 2.841395, 13.930004], [2.841435, 2.841395, 21.890006], [-0.0, 0.0, -0.0], [-0.0, 0.0, 7.960002], [-0.0, 0.0, 15.920004], [2.8415, 2.8415, 7.960002], [2.8415, 2.8415, 15.920004], [-0.0, 0.0, 3.980001], [-0.0, 0.0, 11.940003], [-0.0, 0.0, 19.900005], [2.8415, 2.8415, 3.980001], [2.8415, 2.8415, 11.940003], [2.8415, 2.8415, 19.900005], [2.841745, 5.682567, 1.990001], [2.841745, 5.682567, 9.950003], [2.841745, 5.682567, 17.910005], [5.682755, 2.841067, 1.990001], [5.682755, 2.841067, 9.950003], [5.682755, 2.841067, 17.910005], [2.841255, 0.000433, 5.970002], [2.841255, 0.000433, 13.930004], [0.000245, 2.841933, 5.970002], [0.000245, 2.841933, 13.930004], [0.000245, 2.841933, 21.890006], [1.167808, 1.678705, 23.504268], [1.167808, 1.678705, 31.661253], [1.167808, 1.678705, 39.818238], [4.009308, 1.162795, 24.354236], [4.009308, 1.162795, 32.511221], [4.009308, 1.162795, 40.668206], [4.009308, 1.162795, 0.424984], [1.673692, 4.520205, 23.504268], [1.673692, 4.520205, 31.661253], [1.673692, 4.520205, 39.818238], [4.515192, 4.004295, 24.354236], [4.515192, 4.004295, 32.511221], [4.515192, 4.004295, 40.668206], [4.515192, 4.004295, 0.424984], [0.547895, 0.162276, 25.968498], [0.547895, 0.162276, 34.125483], [0.547895, 0.162276, 42.282468], [2.293605, 3.003776, 25.968498], [2.293605, 3.003776, 34.125483], [2.293605, 3.003776, 42.282468], [1.167808, 1.678705, 28.432728], [1.167808, 1.678705, 36.589713], [1.167808, 1.678705, 44.746698], [4.009308, 1.162795, 27.582761], [4.009308, 1.162795, 35.739746], [4.009308, 1.162795, 43.896731], [1.673692, 4.520205, 28.432728], [1.673692, 4.520205, 36.589713], [1.673692, 4.520205, 44.746698], [4.515192, 4.004295, 27.582761], [4.515192, 4.004295, 35.739746], [4.515192, 4.004295, 43.896731], [5.135105, 5.520724, 21.890006], [5.135105, 5.520724, 30.046991], [5.135105, 5.520724, 38.203976], [5.135105, 5.520724, 46.360961], [3.389395, 2.679224, 30.046991], [3.389395, 2.679224, 38.203976], [3.389395, 2.679224, 46.360961], [0.0, 0.0, 23.929252], [0.0, 0.0, 32.086237], [0.0, 0.0, 40.243222], [2.8415, 2.8415, 23.929252], [2.8415, 2.8415, 32.086237], [2.8415, 2.8415, 40.243222], [2.8415, 2.8415, -0.0], [0.0, 0.0, 28.007745], [0.0, 0.0, 36.16473], [0.0, 0.0, 44.321715], [2.8415, 2.8415, 28.007745], [2.8415, 2.8415, 36.16473], [2.8415, 2.8415, 44.321715], [2.89912, 5.460859, 25.968498], [2.89912, 5.460859, 34.125483], [2.89912, 5.460859, 42.282468], [5.62538, 2.619359, 25.968498], [5.62538, 2.619359, 34.125483], [5.62538, 2.619359, 42.282468], [2.78388, 0.222141, 21.890006], [2.78388, 0.222141, 30.046991], [2.78388, 0.222141, 38.203976], [2.78388, 0.222141, 46.360961], [0.05762, 3.063641, 30.046991], [0.05762, 3.063641, 38.203976], [0.05762, 3.063641, 46.360961]]}, "structure_after_relaxing_A": {"symbols": ["O", "O", "O", "O", "O", "O", "O", "O", "O", "O", "O", "O", "O", "O", "O", "O", "O", "O", "O", "O", "O", "O", "O", "O", "O", "O", "O", "O", "O", "O", "O", "O", "O", "Ta", "Ta", "Ta", "Ta", "Ta", "Ta", "Ta", "Ta", "Ta", "Ta", "Ta", "K", "K", "K", "K", "K", "K", "K", "K", "K", "K", "K", "O", "O", "O", "O", "O", "O", "O", "O", "O", "O", "O", "O", "O", "O", "O", "O", "O", "O", "O", "O", "O", "O", "O", "O", "O", "O", "O", "O", "O", "O", "O", "O", "O", "O", "O", "O", "O", "O", "O", "Sc", "Sc", "Sc", "Sc", "Sc", "Sc", "Sc", "Sc", "Sc", "Sc", "Sc", "Sc", "Sc", "La", "La", "La", "La", "La", "La", "La", "La", "La", "La", "La", "La", "La"], "cell": [[5.683, 0.0, 0.0], [0.0, 5.683, 0.0], [0.0, 0.0, 48.400207]], "positions": [[1.285576, 1.469491, -0.438511], [1.420887, 1.420616, 7.960367], [1.402726, 1.41561, 15.900651], [4.262387, 1.420884, 7.959637], [4.250588, 1.419417, 15.936912], [1.459335, 4.41179, -0.44666], [1.420613, 4.262116, 7.960367], [1.40693, 4.258628, 15.900465], [4.262113, 4.262384, 7.959637], [4.24323, 4.25627, 15.938999], [5.816619, 0.012927, 1.944983], [5.682935, 0.000105, 9.950003], [5.734347, -0.010497, 17.907356], [2.739048, 2.864424, 2.04844], [2.841565, 2.841605, 9.950003], [2.758838, 2.829186, 17.904448], [1.419073, 1.426162, 4.019295], [1.420887, 1.420616, 11.939638], [1.444378, 1.378597, 20.047334], [4.270966, 1.4305, 3.945893], [4.262387, 1.420884, 11.940368], [4.245008, 1.402891, 19.797779], [1.414148, 4.286123, 4.021075], [1.420613, 4.262116, 11.939638], [1.464539, 4.306324, 20.043493], [4.279995, 4.289422, 3.947382], [4.262113, 4.262384, 11.940368], [4.251709, 4.268513, 19.80853], [-0.014963, 5.690416, 5.969581], [6.5e-05, 5.682895, 13.930004], [2.856123, 2.852572, 5.987616], [2.841435, 2.841395, 13.930004], [3.055255, 2.744008, 21.805836], [-0.049521, 0.023555, 0.015246], [0.0, 0.0, 7.960002], [0.041214, 0.03775, 15.915712], [2.8415, 2.8415, 7.960002], [2.872969, 2.879388, 15.914856], [0.019797, -0.059455, 4.010708], [0.0, 0.0, 11.940003], [-0.02995, 0.088503, 19.910357], [2.841109, 2.775698, 3.950939], [2.8415, 2.8415, 11.940003], [2.861181, 2.947915, 19.903755], [2.860197, 5.659395, 2.004218], [2.841745, 5.682567, 9.950003], [2.839732, 5.720291, 17.877238], [5.66616, 2.824198, 2.00412], [5.682755, 2.841067, 9.950003], [5.69206, 2.873896, 17.889547], [2.849947, -0.014831, 5.977499], [2.841255, 0.000433, 13.930004], [-0.000873, 2.827125, 5.976988], [0.000245, 2.841933, 13.930004], [0.024722, 2.9272, 21.973855], [1.340663, 1.539556, 23.678351], [1.167808, 1.678705, 31.661253], [1.167011, 1.679387, 39.819718], [4.071436, 1.156702, 24.213158], [4.009308, 1.162795, 32.511221], [4.009154, 1.166465, 40.670962], [4.211221, 1.300433, 0.001263], [1.809858, 4.577477, 23.626837], [1.673692, 4.520205, 31.661253], [1.671665, 4.521744, 39.817699], [4.516699, 4.031043, 24.401222], [4.515192, 4.004295, 32.511221], [4.512148, 4.008205, 40.673314], [4.409651, 4.203054, -0.010088], [0.535812, 0.128873, 25.994873], [0.547895, 0.162276, 34.125483], [0.535984, 0.162051, 42.26992], [2.322211, 3.003818, 25.987482], [2.293605, 3.003776, 34.125483], [2.297388, 3.006791, 42.267064], [1.183756, 1.675424, 28.43424], [1.167808, 1.678705, 36.589713], [1.111303, 1.724147, 44.684646], [4.026726, 1.167826, 27.567553], [4.009308, 1.162795, 35.739746], [3.972068, 1.124551, 43.93593], [1.685655, 4.517422, 28.444642], [1.673692, 4.520205, 36.589713], [1.723118, 4.57364, 44.683416], [4.539644, 3.991111, 27.599643], [4.515192, 4.004295, 35.739746], [4.550754, 3.966667, 43.953361], [5.371366, 5.657742, 21.821721], [5.136694, 5.523019, 30.053066], [5.135105, 5.520724, 38.203976], [5.255406, 5.604386, 46.339247], [3.397978, 2.675107, 30.054069], [3.389395, 2.679224, 38.203976], [3.277901, 2.713547, 46.313215], [0.07715, -0.044179, 23.968646], [0.0, 0.0, 32.086237], [-0.004979, 0.001181, 40.233046], [2.840486, 2.844715, 23.976057], [2.8415, 2.8415, 32.086237], [2.842704, 2.842891, 40.234372], [2.845021, 2.879805, -0.007295], [0.007596, -0.004302, 28.015106], [0.0, 0.0, 36.16473], [0.020341, -0.007933, 44.29325], [2.861471, 2.847196, 28.016842], [2.8415, 2.8415, 36.16473], [2.81229, 2.836681, 44.30204], [2.916321, 5.480954, 25.940609], [2.89912, 5.460859, 34.125483], [2.890894, 5.458169, 42.277326], [5.653398, 2.617133, 25.964497], [5.62538, 2.619359, 34.125483], [5.62649, 2.615874, 42.280963], [2.828802, 0.225171, 22.079652], [2.786184, 0.223076, 30.047794], [2.78388, 0.222141, 38.203976], [2.822798, 0.178681, 46.342789], [0.065551, 3.063553, 30.0397], [0.05762, 3.063641, 38.203976], [-0.028423, 2.98926, 46.351174]]}}, "run_times": ["r²SCAN relaxation of a strained layer in the DFT code, 4 runs (20 atoms): 29 to 52 s each on 16 vCPUs (AMD EPYC, Intel Xeon).", "r²SCAN bands and permittivity of a strained layer in the DFT code, 2 runs (20 atoms): 42 to 96 s each on 16 vCPUs (AMD EPYC).", "r²SCAN, HSE06, dielectric-dependent hybrid and spin–orbit levels of a strained layer in the DFT code, 2 runs (20 atoms): 84 to 179 s each on 16 vCPUs (AMD EPYC).", "r²SCAN relaxation of the superlattice (120 atoms): 305 s on 16 vCPUs (Intel Xeon)."]}